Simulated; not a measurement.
{"formula": "InV2O6", "space_group": "P-1", "property": "orbital make-up of the electronic states", "method": {"name": "r²SCAN+U (U = 1 eV on V), with Löwdin's projections of the states", "program": "our DFT code", "known_error": "In our tests on eleven compounds of Cr to Ni, VASP's U, which acts on other orbitals than our DFT code's, gave the d states 1 to 9 points more of the valence edge, in one made the lowest empty state another band's, and moved the d states' centre up by up to 0.4 eV and the anion's p down by up to 0.6 in the five where those were compared, while another choice of orbitals often changes a share by 10 to 60% of itself."}, "notes": ["Our DFT code projects the states on free atoms' orbitals, made orthogonal by Löwdin's method, and our own script averages over energy, so counts and shares are approximate.", "A shell's centre is the mean energy of the middle 80% of its filled states, over all its element's atoms, and its marks are the means around their 10% and 90% points. Its count includes its share of the bonds, so a formally empty shell has one too.", "What a shell has below the lowest energy that is counted, as in the 2s bands of N, O and F, is left out, so its count can be short.", "Energies are from the valence-band top, and states are counted down to −12 eV, or −17 for In 5s. A shell may have gaps between its marks, so its centre is a mean and needn't be a level. Weight in a distant band can pull a mark far out, and the centre too.", "The U lowers the filled states of the shell that it acts on and raises the empty ones, so these figures depend on its size.", "The shares of the highest filled and the lowest empty state are means over any states that are degenerate with them. Those within 0.3 eV can differ, since a flatter band nearby can outweigh that state.", "The rest of the states lies in shells that aren't named, such as most elements' outer s, or in no orbital, as between the atoms. Most metals' empty p shells aren't projected on, so their neighbours' counts and shares take in part of that weight.", "These states are calculated without spin–orbit coupling, which would split In 5p.", "The remaining notes are on the crystal's structure and ground state.", "r²SCAN+U can choose the wrong magnetic order, or give one to a crystal that really has none.", "A U can give moments to a compound with one d electron that really has none, as it does the metal SrVO₃, and VO₂, whose ions really pair.", "With a U, an order of the d orbitals can distort a crystal far more than it really does."], "caution": "The crystal's structure or ground state is in some doubt; see the notes after the results.", "values": {"filled_shells": {"In 5s": {"electrons_per_atom": 0.5, "centre_eV": -6.55, "lower_mark_eV": -7.4, "upper_mark_eV": -3.4}, "In 5p": {"electrons_per_atom": 0.6, "centre_eV": -5.12, "lower_mark_eV": -6.3, "upper_mark_eV": -2.9}, "V 3d": {"electrons_per_atom": 2.9, "centre_eV": -4.57, "lower_mark_eV": -6.7, "upper_mark_eV": -0.9}, "O 2p": {"electrons_per_atom": 4.8, "centre_eV": -4.07, "lower_mark_eV": -6.4, "upper_mark_eV": -2.3}}, "shares_within_0.3_eV_of_the_valence_band_top_percent": {"V 3d": 72, "O 2p": 24, "In 5s": 2, "In 5p": 1, "the rest": 2}, "shares_within_0.3_eV_of_the_conduction_band_bottom_percent": {"V 3d": 74, "O 2p": 18, "In 5s": 4, "In 5p": 1, "the rest": 3}, "shares_of_the_highest_filled_state_percent": {"V 3d": 68, "O 2p": 27, "In 5s": 2, "In 5p": 1, "the rest": 2}, "shares_of_the_lowest_empty_state_percent": {"V 3d": 65, "In 5s": 15, "O 2p": 14, "the rest": 6}}, "structure": {"cell": {"a": 5.045, "b": 6.643, "c": 7.137, "alpha": 105.61, "beta": 110.63, "gamma": 99.75}, "sites": [["In", "1a", 0, 0, 0], ["In", "1b", 0, 0, 0.5], ["V", "2i", 0.2652, 0.6351, 0.2247], ["V", "2i", 0.2727, 0.6261, 0.7238], ["O", "2i", 0.1616, 0.5759, 0.426], ["O", "2i", 0.1704, 0.5758, 0.9441], ["O", "2i", 0.1771, 0.8845, 0.7637], ["O", "2i", 0.2101, 0.89, 0.275], ["O", "2i", 0.3481, 0.2989, 0.1612], ["O", "2i", 0.3545, 0.3047, 0.6649]], "relaxed_in": "r²SCAN+U (U = 1 eV on V)", "starting_structure": "a calculated one from the Alexandria database"}, "ground_state": {"method": "r²SCAN+U", "program": "our DFT code", "energy_above_hull_meV_per_atom": 32, "magnetic_order": "antiferromagnetic", "kind_of_order_is_decided_in_this_method": false}, "notes_on_the_results": {"notes": ["The remaining notes are on the crystal's structure and ground state.", "The crystal's relaxation began in space group C2/m with 9 atoms in the primitive cell, and didn't keep that symmetry.", "Against the structure on which the magnetic orders were first compared, the lowest one's relaxation shifts atoms by up to 0.09 Å.", "The electrons with a U may settle in several states, and this is the lowest that a search found in this cell."]}, "run_times": {"this_property": ["Our DFT code, r²SCAN+U single point with density of states (36 atoms, 90 k-points, 495-point k-mesh for the density of states, spin-polarised): 3.2 min on 16 vCPUs (AMD EPYC)."]}}